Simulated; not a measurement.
{"formula": "NaRhO2", "space_group": "R-3m", "property": "point defect", "of": {"defect": "Rh on Na's site"}, "method": {"name": "HSE06 supercell at one k-point, with the atoms held where r²SCAN left them after a search in PBEsol, and corrected for its size", "program": "VASP 6.6.1, with our DFT code for the band gap and the permittivities, and pydefect 0.10.1 for the correction"}, "notes": ["Charges from +4 to −2 were calculated, in a supercell of 80 atoms whose images lie 10.3 Å apart. There, at one mean-value k-point, away from Γ, VASP relaxed 21 defect structures with PBEsol, and then, with r²SCAN, the best at each charge that the defect held. A relaxation stops, often at its first step in the second functional, once it is predicted to gain under 4 meV more in the first or 8 meV in the second, and that gain is counted. One that runs out of steps may have up to 50 meV left. The size correction (after Kumagai and Oba) uses a static permittivity of 6.0 to 11.0 by axis.", "Where Rh has a partly filled d or f shell, its levels are less sure, since its structures and spins come from semilocal functionals, and a hybrid too can misplace such a shell.", "Each charge's spin was chosen at a k-point that splits degenerate levels, and in PBEsol unless another came close there, so a higher one may be the true one. Only the nearest neighbours are listed, so longer bonds may be left out.", "In such a compound of Rh, HSE06's gap may be too wide as well as too narrow, and the levels' depths err with it.", "The remaining notes are on the crystal's structure and ground state.", "In our tests on compounds of Rh, Ir, Pd, Pt or Au with oxygen or a halogen, the gap in r²SCAN was typically 30 to 50% narrower than HSE06's, which may itself be too wide."], "values": {"host_band_gap_eV": 3.22, "stable_charges": [1, 0], "transition_levels": [{"charges": "+1/0", "above_valence_band_eV": 1.08, "below_conduction_band_eV": 2.14}]}, "structure": {"cell": {"a": 3.116, "c": 15.318}, "sites": [["Na", "3a", 0, 0, 0], ["Rh", "3b", 0, 0, 0.5], ["O", "6c", 0, 0, 0.2337]], "relaxed_in": "r²SCAN", "starting_structure": "a measured one from the Crystallography Open Database"}, "ground_state": {"method": "r²SCAN", "program": "our DFT code", "energy_above_hull_meV_per_atom": 0, "magnetic_order": "none"}, "notes_on_the_results": {"notes": ["VASP then ran HSE06 on two of the defect's structures and on the perfect cell, with the atoms held. Those are the states that were stable in r²SCAN or might become so, with any other spin that lay lowest in PBEsol but that neither of the two could hold, and the hybrid hasn't tested any other charge. The valence-band top is the perfect cell's highest level, moved by r²SCAN's step from its k-point to the true top, and the gap of 3.2 eV is HSE06's by our DFT code.", "As the Fermi level rises through the gap, the defect's charge goes from +1 to 0. (+1/0) lies 1.08 eV above the valence-band top and 2.14 eV below the conduction-band bottom. No negative state was found to be stable in the gap.", "Counting from the valence-band top, the study from r²SCAN's energies, in the same gap, has no level in the gap.", "At a charge of +1, with one unpaired electron and 80% of the atoms' spin on one Rh, it has 6 O at 2.19 to 2.38 Å, where Na had 6 O at 2.36 Å. At a charge of 0, with two unpaired electrons and 82% of the atoms' spin on one Rh, it has 6 O at 2.34 Å, where Na had 6 O at 2.36 Å."], "on_the_method": {"known_error": "This sort of defect wasn't checked systematically, but donors' levels deeper than 0.1 eV were 0.3 eV from measured ones on average, and anion vacancies' 0.5 eV."}}, "run_times": {"this_property": ["Our DFT code, r²SCAN single point (4 atoms, 256 k-points): 4 s on 4 vCPUs (Intel Xeon).", "Our DFT code, HSE06 single point with band energies (4 atoms, 256 k-points, bands at 3 k-points): 19 s on 16 vCPUs (Intel Xeon).", "Our DFT code, r²SCAN single point with band energies (4 atoms, 500 k-points, bands at 4 k-points): 5 s on 4 vCPUs (Intel Xeon).", "Our DFT code, r²SCAN DFPT Γ-point phonons, permittivity and Born charges with their ground state (4 atoms, 432 k-points, further k-points of its own for the field's response): 22 s on 4 vCPUs (AMD EPYC).", "pydefect, finite-size charge corrections, 21 runs: 2 to 3 s each on 4 vCPUs (AMD EPYC), summing to 56 s.", "Its runs, timed or not, include those on the perfect crystal, and the semilocal search for the defect's structures."]}}